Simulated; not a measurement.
{"formula": "Ti5VPt2", "space_group": "P-4m2", "property": "magnetocrystalline anisotropy and orbital moments", "method": {"name": "r²SCAN with spin–orbit coupling, in the projected form, by second variation, summed by tetrahedra", "program": "dft", "known_error": "On 20 ferromagnetic metals in our tests, given their measured structures and orders, it had the measured easy direction for 16 and the anisotropy constant within a factor of two for 10, but another order can reverse its sign. r²SCAN has no unique form for spins that can tilt. On 60 random magnets with small cells, in the DFT code but with smearing, older PAW data and coarser k-meshes, the spin–orbit part in its multicollinear form, which we trust less, differed from the projected form's by a median of 21%, and had the other sign for 6. In the projected form, second variation came within 10% of self-consistent runs for 56 of the 58 of those that had both."}, "notes": ["With so heavy an element, second variation can be a third off a self-consistent result.", "The anisotropy is for 0 K, and includes the dipolar energy. We haven't tested the orbital moments against measurements.", "An element's sites are numbered as they come in the structure.", "The remaining notes are on the crystal's structure and ground state.", "r²SCAN can give a metal moments that are too large, or that the real one lacks, and can choose the wrong order."], "caution": "The crystal's structure or ground state is in some doubt; see the notes after the results.", "values": {"anisotropy_constant_MJ_per_m3": -0.2, "anisotropy_energy_meV_per_magnetic_atom": -0.16, "easy_plane_at_right_angles_to": "c", "direction_is_clear_of_the_k_point_error": true, "orbital_moments_μB": {"spins along c": {"Ti2": -0.002, "V": -0.051}, "spins along a": {"Ti2": -0.005, "V": -0.018}}}, "structure": {"cell": {"a": 4.985, "c": 5.003}, "sites": [["Ti", "1a", 0, 0, 0], ["Ti", "4k", 0.2492, 0.5, 0.2537], ["V", "1d", 0, 0, 0.5], ["Pt", "2g", 0, 0.5, 0.753]], "relaxed_in": "r²SCAN", "starting_structure": "a calculated one from the Open Quantum Materials Database"}, "ground_state": {"method": "r²SCAN", "program": "dft", "energy_above_hull_meV_per_atom": 2, "magnetic_order": "antiferromagnetic"}, "notes_on_the_results": {"notes": ["In the calculated order, spins are opposed in all of the V–V pairs at 4.98 Å and in all at 5.00 Å. The real crystal's pattern can be another.", "Spin–orbit coupling is added to the collinear state by second variation. In r²SCAN the spin moments within atomic spheres are Ti2 ±0.23, V ±1.25 μB.", "The spins lie in the plane at right angles to c. Along c they cost 0.157 meV per magnetic atom more, so K = −0.203 MJ/m³, to within about 0.040 from the k-points and how they are summed.", "In meV per magnetic atom, the energy along a less that along c is made of −0.098 from spin–orbit coupling in second variation with smearing, −0.061 from removing the smearing and +0.002 from the dipolar fields between the atoms (without a sample's shape). Half the change in each element's spin–orbit energy is Ti −0.001, V +0.044, Pt −0.080. That splits what two elements cause together equally between them, and would add up to the first part if second order were exact. Here the shares add up to −0.037, which is far from it, so they are at best a rough guide to which element causes the anisotropy.", "Orbital moments are means over a site's atoms, projected on orthogonalised (Löwdin) atomic orbitals, in second variation, and positive where parallel to the atom's spin.", "The dipolar part is summed over the spin density of the run without spin–orbit coupling. It leaves out each atom's field on itself, taking an atom to be all the points that lie nearest to it. With touching spheres as the atoms, it would be +0.001 meV per magnetic atom, in place of +0.002.", "In its projected form, r²SCAN sees the spin density only along the direction that is being tested, so a tilt of the spins away from that direction has no exchange field.", "By the DFT code's own check, second variation's spin–orbit part may be off even in sign, through terms of higher order in the coupling or too coarse a k-mesh.", "The finest k-mesh has 1,728 points. The directions' energies are summed on it by tetrahedra, which have no smearing but converge more slowly with the k-mesh. The density, the spin and orbital moments and the elements' shares have a Gaussian smearing of 0.1 eV. The PAW data and the cutoff, of 627 eV, are the defaults of the DFT code.", "The remaining notes are on the crystal's structure and ground state.", "In its magnetic order, a distortion shifts atoms by up to 0.01 Å, which is averaged out in the structure that is given."]}, "run_times": {"this_property": ["r²SCAN single point (16 atoms, 6×6×6 k-mesh, spin-polarised): 2.2 min on 8 vCPUs (Intel Xeon).", "NumPy and SciPy, dipolar sum over the spin density: 16 s on 8 vCPUs (Intel Xeon).", "r²SCAN single point with force-theorem magnetic anisotropy, continued from the converged state (16 atoms, 6×6×6 k-mesh, 12×12×12 k-mesh for the non-self-consistent bands, spin-polarised): 24 min on 8 vCPUs (Intel Xeon).", "Together these used 3.6 vCPU-hours."]}}